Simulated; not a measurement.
{"formula": "BeSnP2", "space_group": "I-42d", "property": "Seebeck coefficient against doping and temperature", "of": {"carriers": "holes"}, "method": {"name": "Boltzmann equation at a constant relaxation time, on HSE06's bands with spin–orbit coupling, as our own script fitted them to its levels and r²SCAN's", "program": "The DFT code and BoltzTraP2 26.3.1"}, "notes": ["BoltzTraP2 interpolated the bands from 281 k-points that symmetry leaves distinct, and misses further points near the edges by about 3 meV.", "Each mass is that of one parabolic band with as many holes and the same conductivity or Seebeck coefficient.", "The values without an axis are for grains of all orientations side by side.", "While one sign of carrier conducts, the coefficient depends on how the relaxation time changes with energy, and not on its length. The second set of values has scattering in proportion to the density of states, which in doped crystals missed measurements by more, nearly always falling short, and sometimes had the wrong sign.", "Doping only moves the Fermi level in the static crystal's bands, which is crude at 10²¹ per cm³. Phonon drag and polarons are left out, and whether the crystal can be so doped or so heated isn't calculated.", "The remaining notes are on the crystal's structure and ground state.", "The gap in r²SCAN is typically 20 to 30% too narrow, by our tests."], "caution": "Some of these results are doubtful; see the notes after them.", "values": {"net_doping_per_cm3": [1e+18, 1e+19, 1e+20, 1e+21], "seebeck_coefficient_microvolt_per_K": {"300 K": [448, 264, 118, 40], "600 K": [579, 383, 205, 76], "900 K": [650, 453, 264, 109]}, "seebeck_coefficient_with_scattering_by_density_of_states_microvolt_per_K": {"300 K": [320, 154, 58, 24], "600 K": [467, 276, 123, 44], "900 K": [550, 354, 179, 64]}, "seebeck_coefficient_by_axis_microvolt_per_K": {"a": {"300 K": [449, 265, 116, 40], "600 K": [577, 382, 203, 76], "900 K": [648, 451, 262, 108]}, "c": {"300 K": [446, 262, 120, 40], "600 K": [583, 388, 211, 77], "900 K": [655, 458, 269, 109]}}, "conductivity_over_relaxation_time_1e18_per_ohm_m_s": {"300 K": [0.071, 0.69, 6.6, 60], "600 K": [0.065, 0.65, 6.3, 59], "900 K": [0.062, 0.62, 6.1, 58]}, "conductivity_over_relaxation_time_by_axis_1e18_per_ohm_m_s": {"a": {"300 K": [0.074, 0.72, 6.9, 60], "600 K": [0.068, 0.67, 6.5, 59], "900 K": [0.064, 0.64, 6.3, 58]}, "c": {"300 K": [0.065, 0.63, 5.9, 59], "600 K": [0.06, 0.6, 5.9, 58], "900 K": [0.059, 0.59, 5.8, 57]}}, "undoped_seebeck_coefficient_microvolt_per_K": {"900 K": -16}, "undoped_seebeck_coefficient_with_scattering_by_density_of_states_microvolt_per_K": {"900 K": -28}, "undoped_seebeck_coefficient_by_axis_microvolt_per_K": {"a": {"900 K": -185}, "c": {"900 K": 723}}, "undoped_conductivity_over_relaxation_time_1e18_per_ohm_m_s": {"900 K": 0.00043}, "undoped_conductivity_over_relaxation_time_by_axis_1e18_per_ohm_m_s": {"a": {"900 K": 0.00053}, "c": {"900 K": 0.00024}}, "undoped_carriers_of_each_sign_per_cm3": {"900 K": 3400000000000000.0}, "fermi_level_below_the_valence_band_top_eV": {"300 K": [-0.05, 0.01, 0.11, 0.34], "600 K": [-0.19, -0.06, 0.08, 0.34], "900 K": [-0.35, -0.17, 0.03, 0.32]}, "conductivity_mass_in_electron_masses": {"300 K": [0.4, 0.41, 0.43, 0.47], "600 K": [0.43, 0.43, 0.45, 0.48], "900 K": [0.45, 0.45, 0.46, 0.49]}, "seebeck_mass_in_electron_masses": {"300 K": [0.7, 0.76, 0.95, 1.3], "600 K": [0.97, 0.98, 1.1, 1.3], "900 K": [1.1, 1.1, 1.2, 1.3]}, "highest_power_factor_over_relaxation_time_1e10_W_per_m_K2_s": {"300 K": 11, "600 K": 37, "900 K": 69}, "doping_at_that_power_factor_per_cm3": {"300 K": 5e+20, "600 K": 6e+20, "900 K": 8e+20}, "seebeck_coefficient_at_that_power_factor_microvolt_per_K": {"300 K": 60, "600 K": 105, "900 K": 124}, "with_a_coefficient_of_at_least_100_microvolt_per_K": {"highest_power_factor_over_relaxation_time_1e10_W_per_m_K2_s": {"300 K": 9.5}, "doping_at_that_power_factor_per_cm3": {"300 K": 1e+20}, "seebeck_coefficient_at_that_power_factor_microvolt_per_K": {"300 K": 100}}, "gap_of_these_bands_eV": 1.6}, "structure": {"cell": {"a": 5.408, "c": 10.874}, "sites": [["Be", "4a", 0, 0, 0], ["Sn", "4b", 0, 0, 0.5], ["P", "8d", 0.1986, 0.25, 0.125]], "relaxed_in": "r²SCAN", "starting_structure": "a calculated one from the Materials Project"}, "ground_state": {"method": "r²SCAN", "program": "dft", "energy_above_hull_meV_per_atom": 5, "magnetic_order": "none"}, "notes_on_the_results": {"notes": ["The bands are r²SCAN's, corrected by a fit to HSE06's own levels at 43 k-points. Near the edges the fit misses a point that is left out of it by about 7 meV, on average.", "The bands have a gap of 1.60 eV, against a gap of 1.17 eV in r²SCAN with spin–orbit coupling.", "Within 0.3 eV of their top, the valence bands have maxima at Γ (one valley), at Γ (one valley, 0.06 eV lower) and at Γ (one valley, 0.20 eV lower).", "The undoped values hang on the gap, and the coefficient above all on the assumption that electrons and holes have the same relaxation time. At 900 K they hold only for a perfect crystal, since a real one's defects can outnumber so few carriers. At 300 and 600 K the gap is too wide for the sums to give them.", "The highest power factor is sought among the dopings of 10¹⁷ to 10²¹ per cm³ that give the coefficient the carriers' own sign, and leave the Fermi level within 0.5 eV of the gap. At 300 K its coefficient is under 100 μV/K in size, so the carriers' own conduction of heat would leave a poor thermoelectric."], "on_the_method": {"known_error": "In our only tests with gaps over 1 eV in r²SCAN, on three oxides and TiCoSb, whose gaps reach 2.2 eV, it fell short of all 14 measured coefficients, typically by a third."}}, "run_times": {"this_property": ["r²SCAN+SOC single point with band energies, 4 runs (8 atoms, 75 k-points): from 6 s (bands at 21 k-points) to 24 s (bands at 157 k-points) on 16 vCPUs (AMD EPYC), summing to 57 s.", "r²SCAN+SOC single point with band energies, 2 runs (8 atoms, 75 k-points): 13 s (bands at 6 k-points) and 15 s (bands at 12 k-points) on 4 vCPUs (AMD EPYC).", "Gaussian-process model of a hybrid's correction to the bands, 3 runs: 2 s each on 4 vCPUs (AMD EPYC), summing to 6 s.", "HSE06+SOC single point with band energies, 2 runs (8 atoms, 75 k-points, light settings): 1.8 min (bands at 13 k-points) and 2.4 min (bands at 18 k-points) on 16 vCPUs (AMD EPYC).", "BoltzTraP2, band interpolation and Boltzmann transport (8 atoms, 16 bands, 281 irreducible k-points): 14 s on 4 vCPUs (AMD EPYC).", "BoltzTraP2, band interpolation and search for valleys (8 atoms, 16 bands, 281 irreducible k-points): 21 s on 4 vCPUs (AMD EPYC).", "Together these used 87 vCPU-minutes."]}}